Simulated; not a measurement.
{"formula": "BaHgNiF6", "space_group": "P-31c", "property": "band gap", "method": {"name": "HSE06, without phonons or spin–orbit coupling, but for the values that name the coupling", "program": "dft", "known_error": "In our tests on 44 magnetic insulators of 3d metals, HSE06 missed the measured gap, mostly an edge of absorption, by 0.7 eV on average, and was usually too wide."}, "notes": ["The least direct gap is taken within one spin.", "Excitations within a partly filled d shell can absorb light far below this gap.", "That is with the moments along c, and is only an estimate, since a magnet's band edges may be other states in the two methods.", "The remaining notes are on the crystal's structure and ground state.", "r²SCAN+U can choose the wrong magnetic order, or give one to a crystal that really has none."], "caution": "The crystal's structure or ground state is in some doubt; see the notes after the results.", "structure": {"cell": {"a": 5.719, "c": 10.859}, "sites": [["Ba", "2b", 0, 0, 0], ["Hg", "2c", "1/3", "2/3", 0.25], ["Ni", "2d", "2/3", "1/3", 0.25], ["F", "12i", 0.0386, 0.3832, 0.6446]], "relaxed_in": "r²SCAN+U (U = 2.4 eV on Ni)", "starting_structure": "a calculated one from the Alexandria database"}, "values": {"band_gap_eV": 4.2, "gap_type": "between opposite spins", "valence_top_at": "L", "conduction_bottom_at": "Γ", "least_direct_gap_eV": 4.25, "least_direct_gap_at": "Γ", "band_gap_with_spin_orbit_eV": 4.17, "sizes_of_the_largest_moments_within_atomic_spheres_μB": {"Ni": 1.76}}, "ground_state": {"method": "r²SCAN+U", "program": "dft", "energy_above_hull_meV_per_atom": 55, "band_gap_eV": 3.25, "band_gap_with_spin_orbit_eV": 3.22, "magnetic_order": "ferromagnetic", "kind_of_order_is_decided_in_this_method": false}, "notes_on_the_results": {"notes": ["The valence top is in the minority spin, and the conduction bottom in the other.", "The gap with spin–orbit coupling is HSE06's, less the 0.03 eV that the coupling takes from the gap in r²SCAN+U on this structure.", "The remaining notes are on the crystal's structure and ground state.", "The magnetic order is undecided, since the lowest states are too close to rank with confidence."]}, "run_times": {"this_property": ["HSE06 single point (18 atoms, 32 k-points, spin-polarised): 53 s on 16 vCPUs (Intel Xeon)."]}}